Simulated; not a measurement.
{"formula": "SrSn5Se6", "space_group": "C2/m", "property": "spin–orbit splittings at the band edges", "method": {"name": "r²SCAN with spin–orbit coupling", "program": "dft", "known_error": "In our tests on 11 semiconductors with no atom heavier than tellurium, r²SCAN's split-off energies were typically 5% under the measured ones (in Carrier and Wei, arXiv:cond-mat/0403409), while its gaps are usually too narrow, and its spin splittings have had only one test against measurement (Sakano et al., arXiv:1205.3005)."}, "notes": ["The bands, and so the gap, were made self-consistent with spin–orbit coupling, with no atom moved.", "The crystal has an inversion, which with time reversal keeps every level twofold, so no band's spins are split.", "Coordinates of k are in the reciprocal axes of the conventional cell."], "caution": "The crystal's structure or ground state is in some doubt; see the notes after the results.", "structure": {"cell": {"a": 7.409, "b": 12.823, "c": 7.404, "beta": 109.45}, "sites": [["Sr", "2a", 0, 0, 0], ["Sn", "2d", 0, 0.5, 0.5], ["Sn", "4g", 0, 0.3336, 0], ["Sn", "4h", 0, 0.1654, 0.5], ["Se", "4i", 0.2559, 0, 0.7498], ["Se", "8j", 0.2463, 0.3305, 0.7471]], "relaxed_in": "r²SCAN+rVV10", "starting_structure": "a calculated one from the Alexandria database"}, "values": {"r²SCAN_gap_without_the_coupling_eV": 0.24, "r²SCAN_gap_with_the_coupling_eV": 0.19, "valence_top_at": "zone-boundary point k = (0, 1, 0)", "conduction_bottom_at": "zone-boundary point k = (0, 1, 0)", "valence_spin_splitting_meV": 0, "valence_spin_splitting_coefficient_α_eV_Å": 0, "conduction_spin_splitting_meV": 0, "conduction_spin_splitting_coefficient_α_eV_Å": 0}, "ground_state": {"method": "r²SCAN+rVV10", "program": "dft", "energy_above_hull_meV_per_atom": 57, "magnetic_order": "none"}, "notes_on_the_results": {"notes": ["Without the coupling, neither edge is a threefold level that lies clear of the other bands, so no split-off energy is given.", "The remaining notes are on the crystal's structure and ground state.", "In r²SCAN+rVV10, a gap as narrow as this crystal's is often half the real one, or less."]}, "run_times": {"this_property": ["r²SCAN single point, 2 runs (12 atoms): 13 s (3×3×3 k-mesh) and 27 s (5×5×5 k-mesh) on 4 vCPUs (AMD EPYC).", "r²SCAN single point with band energies (12 atoms, 80 k-points, bands at 129 k-points): 28 s on 16 vCPUs (AMD EPYC).", "r²SCAN single point with band energies, 2 runs (12 atoms, 80 k-points): 21 s (bands at 5 k-points) and 23 s (bands at 10 k-points) on 4 vCPUs (AMD EPYC).", "r²SCAN+SOC single point with band energies (12 atoms, 60 k-points, with a search for the band edges over many further k-points): 37 s on 16 vCPUs (AMD EPYC).", "Together these used 23 vCPU-minutes."]}}